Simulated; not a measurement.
{"series": "Wet etching by water, with 3 further water molecules: Si–CH₃, with OH or CH₃ on the centre", "what_changes": "the number of CH₃ groups on the centre", "about": "These values are gathered from the members' own records, and the series may have further members that aren't given here. A pair of members is compared in the methods that have both. The methods disagree on it if two put it in opposite orders, each by more than any stated margin, and it's otherwise too close to tell if one is within that margin. Signs are counted likewise. A percentage is null where the mean size is within the margin. Agreement between methods doesn't show that they're right.", "quantities": [{"quantity": "the free-energy barrier at 25 °C, in kJ/mol, as the largest rise from the separate reactants, their complex or an intermediate", "methods_and_checks": ["Each cluster is a free molecule, whose name gives the bond that breaks after a dash, or as atoms 1 and 2 of its SMILES, and one step's rate isn't a film's etch rate. The functionals' values are def2-TZVPD single points by PySCF 2.15.1, in SMD water unless another continuum is named, on B3LYP-D4's structures, which a learned potential proposed, and with B3LYP-D4's vibrations. Any CCSD(T) is Psi4 1.11's DLPNO, with MP2's correction to the basis limit and ωB97M-V's solvation. The separate reactants are the cluster alone, and the etchant with its waters, each at 1 mol/L but for water, which is pure. Every method's barrier is along the path whose top is the lowest found by ωB97M-V, though it may start from a minimum beside that path, and every method's highest free energy is on that same path, which needn't be the lowest by the other methods. These calculations missed their check against measurements. ωB97M-V's barriers are 13 kJ/mol (17%) off on average for molecules in water, and order 49 of 53 clearly different pairs rightly, but its differences are about as far off as the measured ones are large. Against films' etch rates it's 27 kJ/mol (30%) off for Si, Ge and their compounds, and 44 (54%) too low for metals' oxides. It orders only 24 of 35 clear pairs of films rightly, and wrongly makes nitride faster than silica in dilute HF, and Ge slower than Si in H₂O₂."], "members": [{"member": "Si(OH)₃–CH₃", "note": "Associative.", "ωB97M-V": 207.9, "PBE0-D3(BJ)": 201.1, "r²SCAN-D4": 185.5, "LC-ωPBE-D3(BJ)": 207.9, "CCSD(T)": 220.0, "ωB97M-V in C-PCM": 214.1}, {"member": "Si(CH₃)(OH)₂–CH₃", "note": "Dissociative.", "ωB97M-V": 202.9, "PBE0-D3(BJ)": 189.3, "r²SCAN-D4": 175.2, "LC-ωPBE-D3(BJ)": 203.0, "CCSD(T)": 215.4, "ωB97M-V in C-PCM": 208.7}, {"member": "Si(CH₃)₂(OH)–CH₃", "note": "Dissociative.", "ωB97M-V": 205.7, "PBE0-D3(BJ)": 191.1, "r²SCAN-D4": 178.4, "LC-ωPBE-D3(BJ)": 203.8, "CCSD(T)": 217.9, "ωB97M-V in C-PCM": 213.1}, {"member": "Si(CH₃)₃–CH₃", "note": "Dissociative.", "ωB97M-V": 216.9, "PBE0-D3(BJ)": 213.5, "r²SCAN-D4": 202.7, "LC-ωPBE-D3(BJ)": 219.4, "CCSD(T)": 233.0, "ωB97M-V in C-PCM": 232.7}], "agreement": {"margin": 4.0, "all methods": {"on_each_member's_sign": {"agree": 4, "disagree": 0}, "on_each_pair's_order": {"agree": 4, "disagree": 0, "too_close_to_tell": 2}}, "PBE0-D3(BJ) against ωB97M-V": {"on_each_member's_sign": {"agree": 4, "disagree": 0}, "on_each_pair's_order": {"agree": 4, "disagree": 0, "too_close_to_tell": 2}, "mean_difference": -9.6, "mean_absolute_difference_as_percent_of_the_mean_size": 4.6, "mean_absolute_difference_in_changes_between_members_as_percent_of_their_mean_size": 91.4}, "r²SCAN-D4 against ωB97M-V": {"on_each_member's_sign": {"agree": 4, "disagree": 0}, "on_each_pair's_order": {"agree": 4, "disagree": 0, "too_close_to_tell": 2}, "mean_difference": -22.9, "mean_absolute_difference_as_percent_of_the_mean_size": 11.0, "mean_absolute_difference_in_changes_between_members_as_percent_of_their_mean_size": 102.7}, "LC-ωPBE-D3(BJ) against ωB97M-V": {"on_each_member's_sign": {"agree": 4, "disagree": 0}, "on_each_pair's_order": {"agree": 4, "disagree": 0, "too_close_to_tell": 2}, "mean_difference": 0.175, "mean_absolute_difference_as_percent_of_the_mean_size": 0.5, "mean_absolute_difference_in_changes_between_members_as_percent_of_their_mean_size": 30.1}, "CCSD(T) against ωB97M-V": {"on_each_member's_sign": {"agree": 4, "disagree": 0}, "on_each_pair's_order": {"agree": 4, "disagree": 0, "too_close_to_tell": 2}, "mean_difference": 13.2, "mean_absolute_difference_as_percent_of_the_mean_size": 6.3, "mean_absolute_difference_in_changes_between_members_as_percent_of_their_mean_size": 27.8}, "ωB97M-V in C-PCM against ωB97M-V": {"on_each_member's_sign": {"agree": 4, "disagree": 0}, "on_each_pair's_order": {"agree": 4, "disagree": 0, "too_close_to_tell": 2}, "mean_difference": 8.8, "mean_absolute_difference_as_percent_of_the_mean_size": 4.2, "mean_absolute_difference_in_changes_between_members_as_percent_of_their_mean_size": 70.6}}}, {"quantity": "the path's highest free energy above the separate reactants at 25 °C, in kJ/mol", "methods_and_checks": ["Each cluster is a free molecule, whose name gives the bond that breaks after a dash, or as atoms 1 and 2 of its SMILES, and one step's rate isn't a film's etch rate. The functionals' values are def2-TZVPD single points by PySCF 2.15.1, in SMD water unless another continuum is named, on B3LYP-D4's structures, which a learned potential proposed, and with B3LYP-D4's vibrations. Any CCSD(T) is Psi4 1.11's DLPNO, with MP2's correction to the basis limit and ωB97M-V's solvation. The separate reactants are the cluster alone, and the etchant with its waters, each at 1 mol/L but for water, which is pure. Every method's barrier is along the path whose top is the lowest found by ωB97M-V, though it may start from a minimum beside that path, and every method's highest free energy is on that same path, which needn't be the lowest by the other methods. These calculations missed their check against measurements. ωB97M-V's barriers are 13 kJ/mol (17%) off on average for molecules in water, and order 49 of 53 clearly different pairs rightly, but its differences are about as far off as the measured ones are large. Against films' etch rates it's 27 kJ/mol (30%) off for Si, Ge and their compounds, and 44 (54%) too low for metals' oxides. It orders only 24 of 35 clear pairs of films rightly, and wrongly makes nitride faster than silica in dilute HF, and Ge slower than Si in H₂O₂."], "members": [{"member": "Si(OH)₃–CH₃", "ωB97M-V": 207.9, "PBE0-D3(BJ)": 201.1, "r²SCAN-D4": 185.5, "LC-ωPBE-D3(BJ)": 207.9, "CCSD(T)": 220.0, "ωB97M-V in C-PCM": 214.1}, {"member": "Si(CH₃)(OH)₂–CH₃", "ωB97M-V": 202.9, "PBE0-D3(BJ)": 189.3, "r²SCAN-D4": 175.2, "LC-ωPBE-D3(BJ)": 203.0, "CCSD(T)": 215.4, "ωB97M-V in C-PCM": 208.7}, {"member": "Si(CH₃)₂(OH)–CH₃", "ωB97M-V": 205.7, "PBE0-D3(BJ)": 191.1, "r²SCAN-D4": 178.4, "LC-ωPBE-D3(BJ)": 203.8, "CCSD(T)": 217.9, "ωB97M-V in C-PCM": 213.1}, {"member": "Si(CH₃)₃–CH₃", "ωB97M-V": 216.9, "PBE0-D3(BJ)": 213.5, "r²SCAN-D4": 202.7, "LC-ωPBE-D3(BJ)": 219.4, "CCSD(T)": 233.0, "ωB97M-V in C-PCM": 232.7}], "agreement": {"margin": 4.0, "all methods": {"on_each_member's_sign": {"agree": 4, "disagree": 0}, "on_each_pair's_order": {"agree": 4, "disagree": 0, "too_close_to_tell": 2}}, "PBE0-D3(BJ) against ωB97M-V": {"on_each_member's_sign": {"agree": 4, "disagree": 0}, "on_each_pair's_order": {"agree": 4, "disagree": 0, "too_close_to_tell": 2}, "mean_difference": -9.6, "mean_absolute_difference_as_percent_of_the_mean_size": 4.6, "mean_absolute_difference_in_changes_between_members_as_percent_of_their_mean_size": 91.4}, "r²SCAN-D4 against ωB97M-V": {"on_each_member's_sign": {"agree": 4, "disagree": 0}, "on_each_pair's_order": {"agree": 4, "disagree": 0, "too_close_to_tell": 2}, "mean_difference": -22.9, "mean_absolute_difference_as_percent_of_the_mean_size": 11.0, "mean_absolute_difference_in_changes_between_members_as_percent_of_their_mean_size": 102.7}, "LC-ωPBE-D3(BJ) against ωB97M-V": {"on_each_member's_sign": {"agree": 4, "disagree": 0}, "on_each_pair's_order": {"agree": 4, "disagree": 0, "too_close_to_tell": 2}, "mean_difference": 0.175, "mean_absolute_difference_as_percent_of_the_mean_size": 0.5, "mean_absolute_difference_in_changes_between_members_as_percent_of_their_mean_size": 30.1}, "CCSD(T) against ωB97M-V": {"on_each_member's_sign": {"agree": 4, "disagree": 0}, "on_each_pair's_order": {"agree": 4, "disagree": 0, "too_close_to_tell": 2}, "mean_difference": 13.2, "mean_absolute_difference_as_percent_of_the_mean_size": 6.3, "mean_absolute_difference_in_changes_between_members_as_percent_of_their_mean_size": 27.8}, "ωB97M-V in C-PCM against ωB97M-V": {"on_each_member's_sign": {"agree": 4, "disagree": 0}, "on_each_pair's_order": {"agree": 4, "disagree": 0, "too_close_to_tell": 2}, "mean_difference": 8.8, "mean_absolute_difference_as_percent_of_the_mean_size": 4.2, "mean_absolute_difference_in_changes_between_members_as_percent_of_their_mean_size": 70.6}}}, {"quantity": "the free energy of the whole reaction with the neutral reagent, between separate molecules with no explicit water at 25 °C, in kJ/mol", "methods_and_checks": ["Each cluster is a free molecule, whose name gives the bond that breaks after a dash, or as atoms 1 and 2 of its SMILES, and one step's rate isn't a film's etch rate. The functionals' values are def2-TZVPD single points by PySCF 2.15.1, in SMD water unless another continuum is named, on B3LYP-D4's structures, which a learned potential proposed, and with B3LYP-D4's vibrations. Any CCSD(T) is Psi4 1.11's DLPNO, with MP2's correction to the basis limit and ωB97M-V's solvation. The separate reactants are the cluster alone, and the etchant with its waters, each at 1 mol/L but for water, which is pure.", "Against eight measured equilibria, ωB97M-V's net reactions are 28 kJ/mol (109%) too favourable for the four in which HF replaces a borate's OH, and 6 (47%) off on average for the rest."], "members": [{"member": "Si(OH)₃–CH₃", "ωB97M-V": -99.2, "PBE0-D3(BJ)": -93.7, "r²SCAN-D4": -103.7, "LC-ωPBE-D3(BJ)": -94.5, "CCSD(T)": -100.1, "ωB97M-V in C-PCM": -107.6}, {"member": "Si(CH₃)(OH)₂–CH₃", "ωB97M-V": -105.1, "PBE0-D3(BJ)": -99.2, "r²SCAN-D4": -109.5, "LC-ωPBE-D3(BJ)": -100.0, "CCSD(T)": -105.1, "ωB97M-V in C-PCM": -113.1}, {"member": "Si(CH₃)₂(OH)–CH₃", "ωB97M-V": -106.1, "PBE0-D3(BJ)": -99.4, "r²SCAN-D4": -109.3, "LC-ωPBE-D3(BJ)": -101.0, "CCSD(T)": -105.1, "ωB97M-V in C-PCM": -112.9}, {"member": "Si(CH₃)₃–CH₃", "ωB97M-V": -100.4, "PBE0-D3(BJ)": -93.5, "r²SCAN-D4": -103.6, "LC-ωPBE-D3(BJ)": -95.4, "CCSD(T)": -98.8, "ωB97M-V in C-PCM": -106.6}], "agreement": {"margin": 4.0, "all methods": {"on_each_member's_sign": {"agree": 4, "disagree": 0}, "on_each_pair's_order": {"agree": 4, "disagree": 0, "too_close_to_tell": 2}}, "PBE0-D3(BJ) against ωB97M-V": {"on_each_member's_sign": {"agree": 4, "disagree": 0}, "on_each_pair's_order": {"agree": 4, "disagree": 0, "too_close_to_tell": 2}, "mean_difference": 6.25, "mean_absolute_difference_as_percent_of_the_mean_size": 6.1, "mean_absolute_difference_in_changes_between_members_as_percent_of_their_mean_size": 19.7}, "r²SCAN-D4 against ωB97M-V": {"on_each_member's_sign": {"agree": 4, "disagree": 0}, "on_each_pair's_order": {"agree": 4, "disagree": 0, "too_close_to_tell": 2}, "mean_difference": -3.82, "mean_absolute_difference_as_percent_of_the_mean_size": 3.7, "mean_absolute_difference_in_changes_between_members_as_percent_of_their_mean_size": 20.1}, "LC-ωPBE-D3(BJ) against ωB97M-V": {"on_each_member's_sign": {"agree": 4, "disagree": 0}, "on_each_pair's_order": {"agree": 4, "disagree": 0, "too_close_to_tell": 2}, "mean_difference": 4.97, "mean_absolute_difference_as_percent_of_the_mean_size": 4.8, "mean_absolute_difference_in_changes_between_members_as_percent_of_their_mean_size": 5.1}, "CCSD(T) against ωB97M-V": {"on_each_member's_sign": {"agree": 4, "disagree": 0}, "on_each_pair's_order": {"agree": 4, "disagree": 0, "too_close_to_tell": 2}, "mean_difference": 0.425, "mean_absolute_difference_as_percent_of_the_mean_size": 0.9, "mean_absolute_difference_in_changes_between_members_as_percent_of_their_mean_size": 33.5}, "ωB97M-V in C-PCM against ωB97M-V": {"on_each_member's_sign": {"agree": 4, "disagree": 0}, "on_each_pair's_order": {"agree": 4, "disagree": 0, "too_close_to_tell": 2}, "mean_difference": -7.35, "mean_absolute_difference_as_percent_of_the_mean_size": 7.2, "mean_absolute_difference_in_changes_between_members_as_percent_of_their_mean_size": 30.7}}}]}